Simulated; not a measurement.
{"formula": "SrSiN2", "space_group": "P2_1/c", "property": "surface energy and band edges", "of": {"face": "(1 1 0)", "termination": "N, with Si at 0.11 Å, N at 0.20 Å and Sr at 0.98 Å beneath it as cut"}, "method": {"name": "r²SCAN on a slab, with HSE06 for the band edges that are marked so", "program": "dft", "known_error": "In our tests on ten faces, ionisation energies were on average 0.4 eV off in HSE06 and 0.8 in r²SCAN, and up to 1.1 and 1.7 too low (MgO), and seven faces' affinities 0.3 and 0.4 eV off on average, and up to 0.9 and 1.2; the surface energy is untested."}, "notes": ["The band edges are the crystal's own, and leave out the face's states in the gap.", "The cut parts a slightly buckled plane of atoms, and a face that ends in the whole plane can have very different values.", "The cut breaks 27.9 Sr–N (2.63 to 3.16 Å) and 4.0 Si–N (1.77 Å) bonds per nm², for the two new faces together.", "The slab is bare and stoichiometric. A learned potential (PET-OMat) chose its cut and starting positions, from which r²SCAN relaxed it, with its middle held. A reconstruction may have been missed.", "The remaining notes are on the crystal's structure and ground state.", "The gap in r²SCAN is typically 20 to 30% too narrow, by our tests."], "values": {"surface_energy_J_per_m2": 1.22, "ionisation_energy_eV": 4.36, "electron_affinity_eV": 0.96, "ionisation_energy_hse06_eV": 4.84, "electron_affinity_hse06_eV": 0.76, "gap_at_face_eV": 2.35, "filled_surface_states_above_valence_top_eV": 0.16, "empty_surface_states_below_conduction_bottom_eV": 0.89, "tensile_surface_stress_averaged_over_directions_N_per_m": 0.3, "outer_atoms_move_out_from_slab_middle_A": {"N": -0.26}}, "structure": {"cell": {"a": 5.995, "b": 7.273, "c": 5.509, "beta": 113.49}, "sites": [["Sr", "4e", 0.1617, 0.0707, 0.3241], ["Si", "4e", 0.3926, 0.6413, 0.4343], ["N", "4e", 0.2819, 0.7274, 0.1188], ["N", "4e", 0.2932, 0.0899, 0.9162]], "relaxed_in": "r²SCAN", "starting_structure": "a measured one from the Crystallography Open Database", "slab": {"atoms": 80, "thickness_A": 21.9, "surface_cell": {"a": 5.51, "b": 9.43, "gamma": 104.7}}}, "ground_state": {"method": "r²SCAN", "program": "dft", "energy_above_hull_meV_per_atom": 0, "magnetic_order": "none"}, "run_times": {"this_property": ["The learned potential PET-OMat, first guess at the structure, which DFT may not use (16 atoms): 9 s on 4 vCPUs (Intel Xeon).", "The learned potential PET-OMat, screening and relaxations of candidate slabs, 3 runs (at most 128 atoms): from 1.7 min (1 face) to 12 min (14 faces) on 16 vCPUs, summing to 16 min.", "r²SCAN relaxation in a fixed cell (32 atoms, 9 k-points, cell with vacuum, 6 steps): 17 s on 4 vCPUs (AMD EPYC 9R45).", "r²SCAN relaxation in a fixed cell, 5 runs (cell with vacuum): from 8 s (32 atoms, 9 k-points, 8 steps) to 39 s (80 atoms, 6 k-points, 6 steps) on 16 vCPUs (AMD EPYC), summing to 2.0 min.", "r²SCAN single point, 6 runs: from 8 s (16 atoms, 60 k-points) to 25 s (32 atoms, 9 k-points, cell with vacuum) on 4 vCPUs, summing to 95 s.", "r²SCAN single point, 6 runs (cell with vacuum): from 11 s (32 atoms, 16 k-points) to 37 s (80 atoms, 12 k-points) on 16 vCPUs (AMD EPYC), summing to 1.9 min.", "r²SCAN single point with band energies, 3 runs (cell with vacuum): from 42 s (48 atoms, 12 k-points, bands at 22 k-points) to 97 s (80 atoms, 12 k-points, bands at 22 k-points) on 16 vCPUs (AMD EPYC), summing to 3.1 min.", "r²SCAN single point with band energies, 2 runs (16 atoms, bands at 1 k-point): 8 s (24 k-points) and 10 s (45 k-points) on 4 vCPUs (AMD EPYC).", "HSE06 single point with band energies (16 atoms, 24 k-points, bands at 3 k-points): 19 s on 16 vCPUs (AMD EPYC).", "HSE06 single point, 3 runs (cell with vacuum): from 2.7 min (32 atoms, 6 k-points) to 11 min (48 atoms, 6 k-points) on 16 vCPUs (AMD EPYC), summing to 18 min.", "Together these used 11 vCPU-hours.", "These runs were for 3 cuts of its faces together."]}}